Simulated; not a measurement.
{"formula": "C14H8ClCuN5O4", "space_group": "Cc", "property": "relaxed structure and formation energy", "method": {"name": "r²SCAN+rVV10", "program": "dft", "known_error": "On molecular and organic crystals with hydrogen in our tests, none with a Hubbard U, it put 14 formation energies 0.1 eV per atom below their measured enthalpies, and made volumes 5% too small, on average. Its competing phases and elements may have used any of our builds. Put on one zero, their energies agreed within 0.13 meV per atom in nine of ten, but about one magnetic run in fifty ended in another state."}, "notes": ["The hull is built from a list of measured and predicted phases of these elements, in the same method. Most of those were relaxed by a learned potential and then loosely by DFT, which in a few left the potential's cell as it was.", "In our tests the cohesive energies of 22 transition metals missed by 0.4 eV per atom on average, and a compound carries its elements' errors in proportion.", "The formation energy leaves out zero-point energy, which matters with so much hydrogen.", "An organic compound can lie far above the hull and still keep, since its bonds change only over high barriers.", "The groups are judged by their atoms' distances, and leave out bonds to metals.", "A label such as C1 counts that element's sites, in the structure's order.", "The formation energy is relative to fcc Cu, graphite, O₂ molecules, N₂ molecules, H₂ molecules and Cl₂ molecules.", "Our list of phases has no other structure of this formula, so none was compared.", "Without a U, the gap in r²SCAN+rVV10 of a compound with moments on an open d shell can be several times too narrow.", "r²SCAN+rVV10 can choose the wrong magnetic order, or give one to a crystal that really has none."], "caution": "Some of these results are doubtful; see the notes after them.", "structure": {"cell": {"a": 13.656, "b": 9.628, "c": 12.647, "beta": 121.57}, "sites": [["Cu", "4a", -0.0008, 0.2613, 0.0034], ["C", "4a", 0.0249, 0.2635, 0.4161], ["C", "4a", 0.0657, 0.4982, 0.8966], ["C", "4a", 0.0765, 0.3599, 0.3802], ["C", "4a", 0.0742, 0.0337, 0.2046], ["C", "4a", 0.0871, 0.1141, 0.8539], ["C", "4a", 0.2915, -0.0215, 0.6396], ["C", "4a", 0.2871, 0.1212, 0.6447], ["C", "4a", 0.3486, 0.0831, 0.0856], ["C", "4a", 0.3544, 0.2291, 0.07], ["C", "4a", 0.3435, 0.203, 0.6008], ["C", "4a", 0.4008, 0.0069, 0.5421], ["C", "4a", 0.4091, 0.2808, 0.0143], ["C", "4a", 0.4581, 0.0469, 0.9844], ["C", "4a", 0.4636, 0.1911, 0.9708], ["O", "4a", 0.1842, 0.4296, 0.7379], ["O", "4a", 0.1987, 0.3403, 0.1799], ["O", "4a", 0.3441, 0.5056, 0.2237], ["O", "4a", 0.3235, 0.4148, 0.3856], ["N", "4a", 0.0069, 0.4533, 0.9464], ["N", "4a", 0.0367, 0.1093, 0.1203], ["N", "4a", 0.0626, 0.1783, 0.9146], ["N", "4a", 0.1285, 0.0491, 0.7974], ["N", "4a", 0.4, 0.1465, 0.5526], ["H", "4a", 0.0304, 0.153, 0.4031], ["H", "4a", 0.1051, 0.4205, 0.8687], ["H", "4a", 0.1251, 0.3286, 0.3387], ["H", "4a", 0.243, 0.173, 0.6843], ["H", "4a", 0.251, 0.088, 0.175], ["H", "4a", 0.3129, 0.298, 0.1023], ["H", "4a", 0.3442, 0.3151, 0.6068], ["H", "4a", 0.4109, 0.3917, 0.0009], ["Cl", "4a", 0.2627, 0.459, 0.2566]], "relaxed_in": "r²SCAN+rVV10", "before_relaxation": {"source": "a measured one from the Crystallography Open Database", "space_group": "Cc", "cell": {"a": 14.26, "b": 9.66, "c": 12.789, "beta": 120.88}, "sites": [["Cu", "4a", 0, 0.2494, 0], ["C", "4a", 0.0191, 0.2713, 0.4223], ["C", "4a", 0.0618, 0.4951, 0.8997], ["C", "4a", 0.0694, 0.3633, 0.3857], ["C", "4a", 0.0762, 0.0244, 0.1977], ["C", "4a", 0.089, 0.1129, 0.8516], ["C", "4a", 0.2931, 0.0036, 0.6359], ["C", "4a", 0.2937, 0.1435, 0.6429], ["C", "4a", 0.3478, 0.0632, 0.0827], ["C", "4a", 0.3499, 0.2103, 0.068], ["C", "4a", 0.351, 0.2211, 0.6013], ["C", "4a", 0.4008, 0.0223, 0.5421], ["C", "4a", 0.4038, 0.2655, 0.0157], ["C", "4a", 0.4564, 0.0351, 0.9845], ["C", "4a", 0.4598, 0.1795, 0.9728], ["O", "4a", 0.1876, 0.4444, 0.7466], ["O", "4a", 0.1964, 0.3287, 0.1911], ["O", "4a", 0.3267, 0.4917, 0.2087], ["O", "4a", 0.328, 0.4115, 0.3788], ["N", "4a", 0.0068, 0.4449, 0.9488], ["N", "4a", 0.0399, 0.0931, 0.1151], ["N", "4a", 0.0657, 0.1679, 0.9132], ["N", "4a", 0.1307, 0.0578, 0.7912], ["N", "4a", 0.4054, 0.1633, 0.5544], ["H", "4a", 0.0246, 0.1767, 0.4133], ["H", "4a", 0.0963, 0.4342, 0.8739], ["H", "4a", 0.109, 0.331, 0.3513], ["H", "4a", 0.2563, 0.1877, 0.6752], ["H", "4a", 0.2571, 0.0487, 0.1656], ["H", "4a", 0.3141, 0.2682, 0.0944], ["H", "4a", 0.3508, 0.3171, 0.6068], ["H", "4a", 0.4045, 0.3611, 0.0074], ["Cl", "4a", 0.2606, 0.4468, 0.2563]]}}, "values": {"formation_energy_eV_per_atom": 0.028, "energy_above_hull_meV_per_atom": 501, "cohesive_energy_eV_per_atom": 5.05, "band_gap_eV": 1.94, "gap_is_direct": false, "least_direct_gap_eV": 1.95, "density_g_per_cm3": 1.92, "volume_Å3_per_atom": 10.73, "magnetic_order": "ferromagnetic", "kind_of_order_is_decided_in_this_method": false, "net_moment_μB_per_formula_unit": 1.0, "covalent_groups_of_non_metals_per_formula_unit": {"C12H8N2": 1, "C2N3": 1, "ClO4": 1}, "dimensions_of_bonding": 1, "is_polar": true, "nearest_neighbours_Å": {"C–H": 1.08, "C–N": 1.16, "C–C": 1.36, "O–Cl": 1.45, "Cu–N": 1.91}, "neighbours": {"Cu": "4 N at 1.91 to 2.01 Å and 2 O at 2.57 and 2.67 Å", "C1, C3, C6, C7, C9 and C12": "1 H at 1.08 to 1.09 Å and 2 C at 1.36 to 1.43 Å (C–C–C 119 to 121°)", "C2 and C10": "1 H at 1.08 Å, 1 N at 1.33 Å and 1 C at 1.40 Å (N–C–C 122°)", "C4 and C5": "2 N at 1.16 to 1.28 Å (172° apart)", "C8 and C14": "3 C at 1.40 to 1.43 Å", "C11 and C13": "1 N at 1.35 Å and 2 C at 1.40 to 1.42 Å", "O1 and O3": "1 Cl at 1.45 Å", "O2 and O4": "1 Cl at 1.45 to 1.46 Å and 1 Cu at 2.57 to 2.67 Å (Cl–O–Cu 129 to 143°)", "N1 and N5": "2 C at 1.33 to 1.35 Å (119° apart) and 1 Cu at 1.97 to 2.01 Å", "N2 and N3": "1 C at 1.16 Å and 1 Cu at 1.91 to 1.95 Å (C–N–Cu 168 to 170°)", "N4": "2 C at 1.28 Å (127° apart)", "H1, H2, H3, H4, H5, H6, H7 and H8": "1 C at 1.08 to 1.09 Å", "Cl": "4 O (3 at 1.45 and 1 at 1.46 Å)"}, "shortest_distances_of_other_pairs_Å": {"Cu–C": 2.78}, "lowest_mixture_of_other_formulas": [{"formula": "C3H3O3N3", "space_group": "C2/c", "share_of_atoms": 0.485, "formation_energy_eV_per_atom": -0.711, "structure_is_from": "the Materials Project"}, {"formula": "C", "share_of_atoms": 0.303}, {"formula": "NH4Cl", "space_group": "P-43m", "share_of_atoms": 0.182, "formation_energy_eV_per_atom": -0.706, "structure_is_from": "the Materials Project"}, {"formula": "Cu", "share_of_atoms": 0.03}], "energy_above_that_mixture_meV_per_atom": 501}, "measured": ["Measured at an unlisted temperature: a = 14.260 Å, b = 9.660 Å, c = 12.789 Å and β = 120.88° (Acta Crystallographica E, 2003; COD 2202155). The relaxed volume is 6.3% smaller. In the measured cell, the relaxed fractional coordinates put every atom but H within 0.26 Å of its measured place, and every H within 0.42 Å. A measured place of H is often rough, above all where it was found with X-rays, which hardly see H and put it too near the atom that it is bonded to."], "notes_on_the_results": {"notes": ["DFT reaches this structure both by itself and after a learned potential has taken the relaxation's first steps. No distortion of lower symmetry was looked for, except any that an order of spins or orbitals brings, so the crystal may be unstable against one.", "The lowest orders that were compared lie within 1 meV per magnetic atom of each other, so in this method the crystal would order only below about 10 K, if at all, unless other pairs of spins couple more strongly.", "Its volume ends 6% smaller than in the measured structure from which it began. The calculation leaves out thermal and zero-point expansion.", "Through its 2 O and 4 N, Cu shares corners with 2 Cl. Through its 4 O, Cl shares corners with 2 Cu. That count leaves out C.", "The strongest bonds, judged by their lengths, form chains and separate ClO₄ groups, and the shortest contact between those is O–H at 2.27 Å. Between atoms other than H it is Cu–O at 2.57 Å.", "The magnetic order is undecided, since the lowest states are too close to rank with confidence.", "The band gap runs from the top of the valence bands at a point near k = (0.44, 0.07, −0.09) in the majority spin to the bottom of the conduction bands at the zone-boundary point k = (1, 0, 0) in the other. The least direct gap within one spin lies at the zone-boundary point k = (0.5, 0.5, 0). Here k is in the reciprocal axes of the conventional cell."]}, "run_times": {"relaxation_and_ground_state": ["The learned potential PET-MAD, first guess at the structure, which DFT may not use (66 atoms): 81 s on 4 vCPUs (AMD EPYC).", "r²SCAN+rVV10 single point, 14 runs: from 11 s (66 atoms, 12 k-points, light settings) to 29 s (132 atoms, 6 k-points, spin-polarised, light settings) on 16 vCPUs, summing to 4.9 min.", "r²SCAN+rVV10 relaxation, 5 runs (66 atoms, spin-polarised): from 32 s (16 k-points, 2 steps) to 2.0 min (15 k-points, 13 steps) on 16 vCPUs (AMD EPYC), summing to 6.4 min.", "r²SCAN+rVV10 single point with band energies, 2 runs (66 atoms, 63 k-points, spin-polarised): 2.2 min (bands at 61 k-points) and 2.2 min (bands at 60 k-points) on 16 vCPUs (AMD EPYC).", "Together these used 4.3 vCPU-hours."]}}